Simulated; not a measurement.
{"formula": "Rh2VIn", "space_group": "P4/mmm", "property": "orbital make-up of the electronic states", "method": {"name": "r²SCAN, with Löwdin's projections of the states", "program": "our DFT code", "known_error": "In our tests on 61 crystals, our DFT code and VASP agreed within 0.05 eV on a centre and 1 point on a share nine times in ten, but another choice of orbitals often changes a share by 10 to 60% of itself, and typically moves a centre by 0.1 eV, or by 0.3 for an early metal's d and 0.7 for a metal's p."}, "notes": ["Our DFT code projects the states on free atoms' orbitals, made orthogonal by Löwdin's method, and our own script averages over energy, so counts and shares are approximate.", "A shell's centre is the mean energy of the middle 80% of its filled states, over all its element's atoms, and its marks are the means around their 10% and 90% points. Its count includes its share of the bonds, so a formally empty shell has one too.", "Energies are from the Fermi level, and states are counted down to −12 eV, or −17 for V 3d, In 5s and In 5p. A shell may have gaps between its marks, so its centre is a mean and needn't be a level. Weight in a distant band can pull a mark far out, and the centre too.", "Densities of states are of both spins, and are converged to about 5%, except beside narrow peaks and in dips. Those at the Fermi level are averaged over about 0.1 eV, so beside a steep edge they take in its tail.", "The rest of the states lies in shells that aren't named, such as most elements' outer s, or in no orbital, as between the atoms. Most metals' empty p shells aren't projected on, so their neighbours' counts and shares take in part of that weight.", "These states are calculated without spin–orbit coupling, which would split In 5p.", "The remaining notes are on the crystal's structure and ground state.", "r²SCAN can give a metal moments that are too large, or that the real one lacks, and can choose the wrong order."], "caution": "The crystal's structure or ground state is in some doubt; see the notes after the results.", "values": {"filled_shells": {"Rh 4d": {"electrons_per_atom": 8.3, "centre_eV": -2.94, "lower_mark_eV": -4.7, "upper_mark_eV": -1.2}, "V 3d": {"electrons_per_atom": 3.7, "centre_eV": -2.37, "lower_mark_eV": -4.5, "upper_mark_eV": -0.4}, "In 5s": {"electrons_per_atom": 1.0, "centre_eV": -6.86, "lower_mark_eV": -9.7, "upper_mark_eV": -2.5}, "In 5p": {"electrons_per_atom": 2.2, "centre_eV": -4.11, "lower_mark_eV": -8.0, "upper_mark_eV": -1.0}}, "states_at_the_fermi_level_per_eV_per_atom": 0.5, "mean_states_per_eV_per_atom_in_ranges_from_the_fermi_level": {"−1.5 to 0 eV": 0.72, "−0.3 to 0 eV": 0.55, "0 to 0.3 eV": 0.52, "0 to 1.5 eV": 0.93}, "shares_at_the_fermi_level_percent": {"V 3d": 46, "Rh 4d": 39, "In 5p": 7, "In 5s": 1, "the rest": 7}, "states_at_the_fermi_level_per_eV_per_atom_of_its_element": {"Rh 4d": 0.39, "V 3d": 0.91, "In 5s": 0.016, "In 5p": 0.13}}, "structure": {"cell": {"a": 2.909, "c": 7.116}, "sites": [["Rh", "2g", 0, 0, 0.2244], ["V", "1c", 0.5, 0.5, 0], ["In", "1d", 0.5, 0.5, 0.5]], "relaxed_in": "r²SCAN", "starting_structure": "a calculated one from the Alexandria database"}, "ground_state": {"method": "r²SCAN", "program": "our DFT code", "energy_above_hull_meV_per_atom": 20, "magnetic_order": "antiferromagnetic"}, "notes_on_the_results": {"notes": ["Within 1.5 eV of the Fermi level the density of states, per eV and atom and averaged over about 0.1 eV, is highest (1.24) at the lower end of that range. Within 1.5 eV of the Fermi level it is lowest (0.49) at +0.10 eV.", "The remaining notes are on the crystal's structure and ground state.", "In its magnetic order, a distortion shifts atoms by up to 0.09 Å, which is averaged out in the structure that is given."]}, "run_times": {"this_property": ["Our DFT code, r²SCAN single point with density of states (16 atoms, 180 k-points, 1,188-point k-mesh for the density of states, spin-polarised): 57 s on 16 vCPUs (AMD EPYC)."]}}